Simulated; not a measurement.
{"formula": "Y2TeS2", "space_group": "Immm", "property": "Seebeck coefficient against doping and temperature", "of": {"carriers": "electrons"}, "method": {"name": "Boltzmann equation at a constant relaxation time, on r²SCAN's bands with spin–orbit coupling and without rVV10", "program": "The DFT code and BoltzTraP2 26.3.1", "known_error": "In our only tests with gaps over 1 eV in r²SCAN, on three oxides and TiCoSb, whose gaps reach 2.2 eV, it fell short of all 14 measured coefficients, typically by a third."}, "notes": ["BoltzTraP2 interpolated the bands from 286 k-points that symmetry leaves distinct, and misses further points near the edges by about 1 meV.", "Each mass is that of one parabolic band with as many electrons and the same conductivity or Seebeck coefficient.", "The values without an axis are for grains of all orientations side by side.", "While one sign of carrier conducts, the coefficient depends on how the relaxation time changes with energy, and not on its length. The second set of values has scattering in proportion to the density of states, which in doped crystals missed measurements by more, nearly always falling short, and sometimes had the wrong sign.", "Doping only moves the Fermi level in the static crystal's bands, which is crude at 10²¹ per cm³. Phonon drag and polarons are left out, and whether the crystal can be so doped or so heated isn't calculated.", "The remaining notes are on the crystal's structure and ground state.", "The gap in r²SCAN+rVV10 is typically 20 to 30% too narrow, by our tests.", "With spin–orbit coupling a gap in r²SCAN+rVV10 is usually too narrow, so it needn't be nearer the real one than the gap without."], "caution": "Some of these results are doubtful; see the notes after them.", "values": {"net_doping_per_cm3": [1e+18, 1e+19, 1e+20, 1e+21], "seebeck_coefficient_microvolt_per_K": {"300 K": [-513, -322, -159, -61], "600 K": [-640, -443, -255, -109], "900 K": [-707, -509, -315, -144]}, "seebeck_coefficient_with_scattering_by_density_of_states_microvolt_per_K": {"300 K": [-392, -206, -86, -6], "600 K": [-532, -337, -163, -47], "900 K": [-610, -413, -225, -83]}, "seebeck_coefficient_by_axis_microvolt_per_K": {"a": {"300 K": [-494, -304, -149, -62], "600 K": [-631, -434, -249, -106], "900 K": [-700, -502, -309, -139]}, "b": {"300 K": [-544, -352, -180, -71], "600 K": [-668, -470, -279, -127], "900 K": [-736, -538, -343, -168]}, "c": {"300 K": [-535, -341, -164, -52], "600 K": [-639, -442, -250, -99], "900 K": [-699, -501, -306, -134]}}, "conductivity_over_relaxation_time_1e18_per_ohm_m_s": {"300 K": [0.052, 0.51, 4.7, 39], "600 K": [0.044, 0.44, 4.3, 36], "900 K": [0.039, 0.39, 3.8, 34]}, "conductivity_over_relaxation_time_by_axis_1e18_per_ohm_m_s": {"a": {"300 K": [0.09, 0.87, 7.3, 57], "600 K": [0.068, 0.68, 6.4, 53], "900 K": [0.058, 0.58, 5.6, 48]}, "b": {"300 K": [0.023, 0.23, 2.4, 25], "600 K": [0.024, 0.24, 2.5, 25], "900 K": [0.024, 0.24, 2.4, 24]}, "c": {"300 K": [0.044, 0.45, 4.5, 34], "600 K": [0.041, 0.41, 4.0, 31], "900 K": [0.035, 0.35, 3.4, 29]}}, "fermi_level_above_the_conduction_band_bottom_eV": {"300 K": [-0.08, -0.01, 0.06, 0.23], "600 K": [-0.23, -0.11, 0.02, 0.21], "900 K": [-0.42, -0.24, -0.05, 0.18]}, "conductivity_mass_in_electron_masses": {"300 K": [0.54, 0.55, 0.6, 0.73], "600 K": [0.63, 0.64, 0.66, 0.78], "900 K": [0.72, 0.72, 0.73, 0.83]}, "seebeck_mass_in_electron_masses": {"300 K": [1.2, 1.2, 1.4, 2.1], "600 K": [1.6, 1.6, 1.6, 2.0], "900 K": [1.7, 1.8, 1.8, 1.9]}, "highest_power_factor_over_relaxation_time_1e10_W_per_m_K2_s": {"300 K": 15, "600 K": 43, "900 K": 70}, "doping_at_that_power_factor_per_cm3": {"300 K": 1e+21, "600 K": 8e+20, "900 K": 9e+20}, "seebeck_coefficient_at_that_power_factor_microvolt_per_K": {"300 K": -61, "600 K": -118, "900 K": -149}, "with_a_coefficient_of_at_least_100_microvolt_per_K": {"highest_power_factor_over_relaxation_time_1e10_W_per_m_K2_s": {"300 K": 13}, "doping_at_that_power_factor_per_cm3": {"300 K": 3e+20}, "seebeck_coefficient_at_that_power_factor_microvolt_per_K": {"300 K": -102}}, "gap_of_these_bands_eV": 2.07}, "structure": {"cell": {"a": 4.179, "b": 5.343, "c": 13.375}, "sites": [["Y", "4i", 0, 0, 0.1668], ["Te", "2b", 0, 0.5, 0.5], ["S", "4j", 0.5, 0, 0.2981]], "relaxed_in": "r²SCAN+rVV10", "starting_structure": "a calculated one from the Materials Project"}, "ground_state": {"method": "r²SCAN+rVV10", "program": "dft", "energy_above_hull_meV_per_atom": 15, "magnetic_order": "none"}, "notes_on_the_results": {"notes": ["The bands have a gap of 2.07 eV, against a gap of 2.18 eV without spin–orbit coupling.", "Within 0.3 eV of their bottom, the conduction bands have minima at the zone-boundary point k = (0, 0, 1) (one valley) and at a point near k = (0.27, 0, 1) (2 valleys, 0.04 eV higher). Here k is in the reciprocal axes of the conventional cell. Valleys with a barrier of under 15 meV between them count as one.", "The highest power factor is sought among the dopings of 10¹⁷ to 10²¹ per cm³ that give the coefficient the carriers' own sign, and leave the Fermi level within 0.5 eV of the gap. At 300 K it is still rising at one of those limits. At 300 K its coefficient is under 100 μV/K in size, so the carriers' own conduction of heat would leave a poor thermoelectric."]}, "run_times": {"this_property": ["r²SCAN single point, 2 runs (5 atoms): 5 s (72 k-points) and 8 s (240 k-points) on 4 vCPUs (AMD EPYC).", "r²SCAN single point with band energies, 2 runs (5 atoms, 72 k-points): 6 s (bands at 48 k-points) and 9 s (bands at 78 k-points) on 4 vCPUs (AMD EPYC).", "r²SCAN+SOC single point with band energies, 3 runs (5 atoms, 72 k-points): from 9 s (bands at 48 k-points) to 14 s (bands at 144 k-points) on 16 vCPUs (AMD EPYC), summing to 36 s.", "r²SCAN+SOC single point with band energies (5 atoms, 72 k-points, bands at 4 k-points): 11 s on 4 vCPUs (AMD EPYC).", "BoltzTraP2, band interpolation and Boltzmann transport (5 atoms, 7 bands, 286 irreducible k-points): 11 s on 4 vCPUs (Intel Xeon).", "BoltzTraP2, band interpolation and search for valleys (5 atoms, 7 bands, 286 irreducible k-points): 7 s on 4 vCPUs (AMD EPYC).", "Together these used 13 vCPU-minutes."]}}